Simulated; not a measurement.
{"material": "amorphous Mg₀.₆Sc₀.₄O₁.₂ on monolayer MoTe₂", "family": "amorphous insulators on monolayer channels", "design": {"channel": "MoTe2", "host": "Mg", "guest": "Sc", "share": 0.4, "nitrogen": 0}, "what": "one periodic stack of amorphous Mg₀.₆Sc₀.₄O₁.₂ and monolayer MoTe₂, with two interfaces", "formula": "Mg45Mo12Sc30H8O94Te24", "method": "A stack is periodic, with one perfect trigonal prismatic sheet of 12 formula units between the two faces of a film of the insulator. The film was melted and quenched alone by the learned potential PET-MAD, with every mass set to 25 u, and four hydrogens on each face, which extra anions balance (two H₂O in an oxide). Restraints kept it within 21 Å, the anions apart, and each hydrogen on an anion near its face. That potential, with D3's dispersion, laid the sheet on the film and set the stack's height. Then r²SCAN+rVV10 relaxed its atoms for up to about eight steps at Γ, and r²SCAN at one other k-point lined up the sheet and the film's middle by the potentials at their atoms. The insulator's edges are medians over 6 cells of the glass alone, which PET-MAD quenched and r²SCAN relaxed. They are from PBE0 with 1/ε∞ of exact exchange, in one snapshot of PET-MAD's zero-point and 300 K vibrations. The sheet is cut from the 2H crystal, as r²SCAN+rVV10 relaxes that. Its edges are the free sheet's in HSE06, each moved as spin–orbit coupling moves r²SCAN's. The code is our DFT code, but for the crystal, the spin–orbit shifts and the glass's ε∞, which are VASP's.", "check_against_measurements": {"summary": "This method failed its check, against 20 barriers for holes by photoemission on MoS₂ and WS₂ of one or more layers. A change of insulator was 1.31 eV off (root mean square), where 0.5 was allowed and predicting no change gives 1.28. The values were 1.0 eV off, and the worst, one each of TiO₂ and ZnO, 2.5 eV. Three changes of channel on silica were 0.95 eV off, against 0.57. Six conduction edges by internal photoemission were from 0.4 eV too low to 1.4 eV too high. These figures are from before hydrogen was tethered to the anions in the melt. The channel's gap, which the barrier for electrons subtracts, is unchecked, as are the density, the permittivity and the bonds.", "properties": {}}, "caveats": ["The barriers rest on the dipoles of the film's faces, which the potential and the assumed amount of hydrogen set, and the standard errors leave that out. The potential feels no long-range field, and nothing keeps a film unpolarised. So a stack's barriers are for the film's middle, between faces whose own can differ by 2 eV. An insulator that is grown on a sheet may meet it quite differently, and its screening of the sheet's gap isn't included.", "A stack has a gap if r²SCAN gives it over 0.3 eV at its one k-point. The others are averaged in, and the mean is unsound if they are the majority.", "By our own rule, a cell is partly crystallised if its cations' strongest Bragg peak is over half a perfect crystal's. Glassy ones have 0.15 to 0.4 of it, and some lie between.", "The hybrid's gaps of these glasses can miss those of real films by about 2 eV either way. Silica's is 9.9 eV against a measured 8.9 (Afanas'ev and Stesmans, 2000).", "The quick quench leaves defects in some films, such as molecules of water, or silicon with under four anions."], "this_stack": {"electron_barrier_ev": 2.804, "hole_barrier_ev": 1.696, "r2scan_gap_at_one_k_point_ev": 1.284}, "mean_of_all_stacks": {"electron_barrier_ev": 2.677, "hole_barrier_ev": 1.82, "percent_with_a_gap": 100.0}, "partly_crystallised": false, "strongest_bragg_peak_of_the_cations": 0.293, "closest_pair_across_without_hydrogen": {"atoms": "Te–O", "angstrom": 3.09}, "hydrogens_on_no_anion": 0, "oxygens_with_two_or_more_hydrogens": 0, "quench_ps": 15.0, "structure_from_learned_potential": {"lattice_angstrom": [[12.271, 0.0, 0.0], [-6.135, 10.627, 0.0], [0.0, 0.0, 25.053]], "sites_fractional": [["Mo", 0.1486, 0.6884, 0.064], ["Te", 0.8137, 0.3538, 0.9916], ["Te", 0.8115, 0.3529, 0.1354], ["Mo", 0.3116, 0.0171, 0.0634], ["Te", 0.9821, 0.6858, 0.9933], ["Te", 0.9798, 0.6852, 0.136], ["Mo", 0.1458, 0.1848, 0.0638], ["Te", 0.8123, 0.851, 0.9943], ["Te", 0.8115, 0.8512, 0.1358], ["Mo", 0.3151, 0.5212, 0.0617], ["Te", 0.9796, 0.1854, 0.9923], ["Te", 0.9791, 0.1857, 0.1359], ["Mo", 0.4792, 0.8531, 0.0622], ["Te", 0.1457, 0.5195, 0.9917], ["Te", 0.1486, 0.5209, 0.1335], ["Mo", 0.4774, 0.3518, 0.0626], ["Te", 0.1453, 0.0173, 0.9918], ["Te", 0.1472, 0.0193, 0.1362], ["Mo", 0.6427, 0.6856, 0.0636], ["Te", 0.3115, 0.3509, 0.9908], ["Te", 0.3124, 0.3547, 0.1339], ["Mo", 0.8128, 0.0196, 0.0642], ["Te", 0.4803, 0.6871, 0.9895], ["Te", 0.4785, 0.6882, 0.1343], ["Mo", 0.6471, 0.1866, 0.0629], ["Te", 0.3123, 0.8517, 0.9906], ["Te", 0.3151, 0.8535, 0.1359], ["Mo", 0.8129, 0.5196, 0.0638], ["Te", 0.4788, 0.1843, 0.9916], ["Te", 0.4786, 0.1857, 0.1337], ["Mo", 0.9809, 0.8521, 0.0647], ["Te", 0.645, 0.5184, 0.992], ["Te", 0.6428, 0.5193, 0.1336], ["Mo", 0.9787, 0.3521, 0.0637], ["Te", 0.6477, 0.02, 0.9914], ["Te", 0.6451, 0.0186, 0.1349], ["O", 0.1983, 0.3224, 0.5548], ["O", 0.0025, 0.4935, 0.3667], ["O", 0.2487, 0.9913, 0.2787], ["O", 0.8313, 0.3072, 0.431], ["O", 0.6701, 0.496, 0.8055], ["O", 0.9257, 0.9186, 0.8755], ["Mg", 0.3548, 0.5412, 0.4343], ["Sc", 0.4536, 0.9547, 0.6082], ["Mg", 0.0702, 0.9151, 0.8463], ["O", 0.228, 0.7649, 0.7543], ["Mg", 0.7044, 0.331, 0.2653], ["Sc", 0.9981, 0.4442, 0.4559], ["Mg", 0.9813, 0.6577, 0.8473], ["Mg", 0.7302, 0.2221, 0.5586], ["O", 0.7231, 0.0124, 0.7864], ["Mg", 0.0894, 0.4157, 0.7092], ["O", 0.7057, 0.0841, 0.51], ["Mg", 0.7005, 0.3518, 0.4391], ["O", 0.6676, 0.8184, 0.5106], ["O", 0.9321, 0.8817, 0.2915], ["O", 0.4381, 0.5759, 0.6194], ["Mg", 0.3587, 0.4604, 0.6831], ["O", 0.4226, 0.0767, 0.6511], ["O", 0.0463, 0.284, 0.6501], ["O", 0.8094, 0.5431, 0.7111], ["O", 0.6796, 0.323, 0.5177], ["O", 0.4079, 0.9838, 0.3612], ["Mg", 0.8272, 0.7863, 0.3507], ["O", 0.3388, 0.3681, 0.4275], ["Mg", 0.2613, 0.187, 0.4101], ["O", 0.0403, 0.5391, 0.6799], ["Mg", 0.952, 0.1053, 0.3615], ["O", 0.4633, 0.5832, 0.8311], ["O", 0.1457, 0.5691, 0.561], ["Sc", 0.5066, 0.6701, 0.3198], ["O", 0.6559, 0.5576, 0.6224], ["O", 0.2636, 0.5245, 0.7139], ["Sc", 0.8362, 0.6616, 0.6483], ["O", 0.4369, 0.5575, 0.5059], ["Mg", 0.7853, 0.7553, 0.8832], ["Mg", 0.3373, 0.7013, 0.7107], ["Sc", 0.4919, 0.2084, 0.5078], ["Sc", 0.0396, 0.9674, 0.4411], ["O", 0.8842, 0.3234, 0.5969], ["O", 0.3196, 0.5017, 0.3343], ["O", 0.2209, 0.7516, 0.3544], ["O", 0.2581, 0.0556, 0.457], ["Sc", 0.0328, 0.6513, 0.7366], ["O", 0.0421, 0.7753, 0.6717], ["O", 0.6859, 0.1279, 0.3506], ["Mg", 0.4024, 0.3905, 0.3482], ["O", 0.9774, 0.6075, 0.4579], ["O", 0.0315, 0.2676, 0.7564], ["O", 0.3228, 0.8125, 0.6545], ["Mg", 0.2907, 0.8428, 0.8275], ["Sc", 0.0308, 0.6682, 0.3794], ["Mg", 0.8558, 0.2078, 0.7817], ["O", 0.4759, 0.6967, 0.4026], ["Mg", 0.2367, 0.9689, 0.5262], ["Mg", 0.3554, 0.175, 0.2795], ["O", 0.0986, 0.0826, 0.3702], ["O", 0.8418, 0.8212, 0.4337], ["Mg", 0.652, 0.9408, 0.7039], ["Sc", 0.4806, 0.4555, 0.7942], ["Mg", 0.5904, 0.6813, 0.6708], ["Mg", 0.8491, 0.1993, 0.6513], ["Sc", 0.8349, 0.823, 0.5243], ["O", 0.0023, 0.2783, 0.3456], ["O", 0.396, 0.2221, 0.3566], ["Mg", 0.2595, 0.7312, 0.5273], ["O", 0.0844, 0.8604, 0.3874], ["Sc", 0.3363, 0.9444, 0.7164], ["Sc", 0.5629, 0.4062, 0.6726], ["O", 0.0744, 0.1352, 0.4743], ["Mg", 0.7062, 0.9697, 0.5659], ["O", 0.0006, 0.3114, 0.5032], ["Sc", 0.675, 0.8494, 0.4295], ["O", 0.3776, 0.3414, 0.2662], ["Mg", 0.5065, 0.4607, 0.4694], ["O", 0.4636, 0.8576, 0.8316], ["Sc", 0.846, 0.3124, 0.3483], ["Sc", 0.6975, 0.4719, 0.5619], ["O", 0.858, 0.6456, 0.3627], ["O", 0.5697, 0.9346, 0.4252], ["O", 0.885, 0.5664, 0.5941], ["O", 0.539, 0.0115, 0.7213], ["O", 0.8318, 0.6272, 0.8884], ["O", 0.1722, 0.4707, 0.4315], ["O", 0.6948, 0.3457, 0.3471], ["Mg", 0.862, 0.4341, 0.6484], ["Sc", 0.4113, 0.814, 0.3864], ["O", 0.1266, 0.4011, 0.2566], ["O", 0.5234, 0.7647, 0.7258], ["O", 0.8235, 0.0404, 0.4192], ["Sc", 0.5617, 0.0302, 0.8001], ["Mg", 0.8384, 0.9108, 0.6422], ["O", 0.8333, 0.0479, 0.6833], ["O", 0.4272, 0.0374, 0.5396], ["Mg", 0.3209, 0.1394, 0.7822], ["O", 0.6503, 0.8353, 0.6219], ["Mg", 0.048, 0.9156, 0.7242], ["Mg", 0.3023, 0.1403, 0.6486], ["Sc", 0.7505, 0.4026, 0.7692], ["Sc", 0.0703, 0.384, 0.5777], ["Sc", 0.7724, 0.6694, 0.7653], ["Mg", 0.692, 0.5009, 0.3498], ["Mg", 0.1359, 0.6763, 0.6249], ["O", 0.8834, 0.8055, 0.5983], ["Sc", 0.5103, 0.7007, 0.5604], ["Sc", 0.0166, 0.1397, 0.6993], ["O", 0.0298, 0.0034, 0.6585], ["O", 0.3877, 0.022, 0.7966], ["Mg", 0.3203, 0.884, 0.2975], ["Mg", 0.8128, 0.6369, 0.4411], ["O", 0.9372, 0.5229, 0.7957], ["Sc", 0.1399, 0.4527, 0.3499], ["O", 0.7184, 0.2335, 0.8197], ["O", 0.4732, 0.6031, 0.2448], ["Mg", 0.5456, 0.4951, 0.2537], ["O", 0.554, 0.1747, 0.4384], ["Mg", 0.8982, 0.1233, 0.4907], ["Sc", 0.2638, 0.9258, 0.4093], ["Mg", 0.7053, 0.1155, 0.431], ["O", 0.7052, 0.4902, 0.2587], ["Mg", 0.9761, 0.6791, 0.5308], ["O", 0.0157, 0.0349, 0.7685], ["O", 0.481, 0.8384, 0.308], ["O", 0.0274, 0.88, 0.5123], ["Sc", 0.5314, 0.1685, 0.359], ["Mg", 0.3086, 0.4536, 0.256], ["O", 0.4921, 0.3643, 0.5334], ["Sc", 0.6792, 0.9764, 0.3189], ["Mg", 0.0946, 0.1316, 0.5554], ["Mg", 0.3803, 0.4165, 0.5731], ["O", 0.1375, 0.8058, 0.8646], ["O", 0.6874, 0.8223, 0.3458], ["O", 0.6521, 0.4798, 0.4293], ["O", 0.1965, 0.096, 0.845], ["O", 0.6616, 0.3364, 0.6275], ["O", 0.2066, 0.0664, 0.5814], ["O", 0.531, 0.5265, 0.7203], ["Sc", 0.6075, 0.1862, 0.6796], ["O", 0.7881, 0.6381, 0.5165], ["Mg", 0.9524, 0.2371, 0.2659], ["O", 0.5661, 0.5427, 0.3314], ["O", 0.2361, 0.0349, 0.7179], ["O", 0.5279, 0.188, 0.2676], ["O", 0.849, 0.3139, 0.2675], ["O", 0.1557, 0.7991, 0.5648], ["O", 0.7793, 0.7626, 0.6988], ["O", 0.8532, 0.0606, 0.2903], ["O", 0.3159, 0.2981, 0.7835], ["O", 0.6521, 0.0816, 0.6184], ["Sc", 0.54, 0.7524, 0.8048], ["O", 0.7211, 0.7764, 0.8148], ["O", 0.4437, 0.8226, 0.5502], ["Sc", 0.8623, 0.9737, 0.8141], ["O", 0.3157, 0.8343, 0.4599], ["O", 0.5705, 0.2916, 0.7316], ["O", 0.9643, 0.7692, 0.7818], ["Mg", 0.1281, 0.2119, 0.8065], ["O", 0.8918, 0.0207, 0.5565], ["O", 0.7967, 0.2793, 0.7117], ["Sc", 0.0694, 0.8951, 0.6076], ["Mg", 0.1017, 0.9605, 0.3187], ["Mg", 0.1655, 0.3229, 0.4769], ["O", 0.9522, 0.162, 0.8465], ["Mg", 0.4984, 0.9541, 0.492], ["O", 0.3813, 0.3253, 0.6475], ["H", 0.5147, 0.1236, 0.2423], ["H", 0.1064, 0.4501, 0.2326], ["H", 0.7797, 0.561, 0.2444], ["H", 0.903, 0.9384, 0.2793], ["H", 0.9414, 0.1562, 0.8846], ["H", 0.7619, 0.5486, 0.8756], ["H", 0.7325, 0.2536, 0.8571], ["H", 0.2422, 0.1247, 0.878]]}, "structure_after_r2scan": {"lattice_angstrom": [[12.271, 0.0, 0.0], [-6.135, 10.627, 0.0], [0.0, 0.0, 25.053]], "sites_fractional": [["Mo", 0.1134, 0.7316, 0.0622], ["Te", 0.7789, 0.3966, 0.9892], ["Te", 0.7776, 0.3947, 0.1327], ["Mo", 0.2769, 0.0618, 0.0619], ["Te", 0.9478, 0.7336, 0.9918], ["Te", 0.9451, 0.7295, 0.1344], ["Mo", 0.1121, 0.2286, 0.0618], ["Te", 0.7769, 0.8959, 0.9911], ["Te", 0.7753, 0.8956, 0.1353], ["Mo", 0.2795, 0.5648, 0.0609], ["Te", 0.9443, 0.2287, 0.991], ["Te", 0.9452, 0.2288, 0.1334], ["Mo", 0.4441, 0.8957, 0.061], ["Te", 0.111, 0.5643, 0.9896], ["Te", 0.1124, 0.5637, 0.133], ["Mo", 0.4453, 0.3965, 0.0599], ["Te", 0.109, 0.0607, 0.9901], ["Te", 0.1122, 0.0634, 0.135], ["Mo", 0.6088, 0.7308, 0.0625], ["Te", 0.2771, 0.3959, 0.9888], ["Te", 0.2805, 0.3977, 0.1313], ["Mo", 0.7766, 0.062, 0.0625], ["Te", 0.445, 0.7303, 0.9886], ["Te", 0.4432, 0.7303, 0.1347], ["Mo", 0.6112, 0.2293, 0.0608], ["Te", 0.2778, 0.8963, 0.989], ["Te", 0.2798, 0.8969, 0.134], ["Mo", 0.7799, 0.563, 0.0614], ["Te", 0.4432, 0.2275, 0.989], ["Te", 0.4447, 0.2305, 0.1322], ["Mo", 0.9439, 0.8976, 0.0635], ["Te", 0.6146, 0.5671, 0.9896], ["Te", 0.6113, 0.5628, 0.1316], ["Mo", 0.9447, 0.396, 0.0618], ["Te", 0.6117, 0.0625, 0.9893], ["Te", 0.6093, 0.0624, 0.1333], ["O", 0.2049, 0.3135, 0.5551], ["O", 0.008, 0.4885, 0.3663], ["O", 0.2572, 0.9873, 0.2776], ["O", 0.8375, 0.3025, 0.4299], ["O", 0.6782, 0.4818, 0.8064], ["O", 0.9271, 0.8933, 0.8801], ["Mg", 0.3619, 0.5365, 0.4355], ["Sc", 0.4607, 0.9452, 0.6085], ["Mg", 0.0707, 0.8889, 0.8483], ["O", 0.2366, 0.7525, 0.7554], ["Mg", 0.7094, 0.3306, 0.2634], ["Sc", 0.0052, 0.4382, 0.4553], ["Mg", 0.9853, 0.632, 0.8504], ["Mg", 0.7374, 0.2126, 0.5595], ["O", 0.7308, 0.998, 0.7902], ["Mg", 0.0974, 0.4039, 0.7114], ["O", 0.7118, 0.0755, 0.5097], ["Mg", 0.7081, 0.3479, 0.4399], ["O", 0.6753, 0.8109, 0.5096], ["O", 0.9403, 0.8779, 0.2908], ["O", 0.4466, 0.5664, 0.6206], ["Mg", 0.3694, 0.4529, 0.6842], ["O", 0.4306, 0.0656, 0.6531], ["O", 0.0541, 0.2725, 0.6519], ["O", 0.8165, 0.5317, 0.712], ["O", 0.688, 0.315, 0.5185], ["O", 0.4144, 0.98, 0.362], ["Mg", 0.836, 0.7827, 0.3502], ["O", 0.3448, 0.3628, 0.4266], ["Mg", 0.2715, 0.1814, 0.409], ["O", 0.0484, 0.5278, 0.6807], ["Mg", 0.9619, 0.1036, 0.3603], ["O", 0.477, 0.5708, 0.8339], ["O", 0.1553, 0.5602, 0.5625], ["Sc", 0.5122, 0.6675, 0.318], ["O", 0.6655, 0.5488, 0.6236], ["O", 0.272, 0.513, 0.7163], ["Sc", 0.8471, 0.6523, 0.6491], ["O", 0.4449, 0.5506, 0.506], ["Mg", 0.7854, 0.7284, 0.884], ["Mg", 0.3468, 0.69, 0.7113], ["Sc", 0.4998, 0.2005, 0.5083], ["Sc", 0.047, 0.9614, 0.441], ["O", 0.8917, 0.3115, 0.598], ["O", 0.3247, 0.4985, 0.3314], ["O", 0.2274, 0.7458, 0.3542], ["O", 0.2665, 0.049, 0.4565], ["Sc", 0.0428, 0.6405, 0.7379], ["O", 0.0506, 0.7639, 0.6729], ["O", 0.6918, 0.1254, 0.3503], ["Mg", 0.4044, 0.3862, 0.3457], ["O", 0.9855, 0.6022, 0.4576], ["O", 0.039, 0.2544, 0.7593], ["O", 0.3322, 0.8035, 0.6559], ["Mg", 0.2966, 0.8252, 0.829], ["Sc", 0.0354, 0.6622, 0.3787], ["Mg", 0.8631, 0.1932, 0.7841], ["O", 0.4817, 0.6898, 0.4016], ["Mg", 0.2433, 0.9612, 0.5263], ["Mg", 0.3632, 0.1723, 0.2769], ["O", 0.1078, 0.0788, 0.3695], ["O", 0.8506, 0.8169, 0.4337], ["Mg", 0.6623, 0.9324, 0.7099], ["Sc", 0.4891, 0.441, 0.7961], ["Mg", 0.6012, 0.6711, 0.6711], ["Mg", 0.8561, 0.1876, 0.6526], ["Sc", 0.8435, 0.8169, 0.5253], ["O", 0.0088, 0.2757, 0.3439], ["O", 0.4038, 0.2206, 0.3539], ["Mg", 0.2676, 0.7223, 0.5278], ["O", 0.0908, 0.8547, 0.3869], ["Sc", 0.3464, 0.9336, 0.7184], ["Sc", 0.5737, 0.397, 0.6738], ["O", 0.0808, 0.1282, 0.474], ["Mg", 0.7147, 0.9606, 0.5657], ["O", 0.0076, 0.3058, 0.5028], ["Sc", 0.6821, 0.8425, 0.4291], ["O", 0.3792, 0.3372, 0.2622], ["Mg", 0.5109, 0.4514, 0.4695], ["O", 0.4717, 0.843, 0.8336], ["Sc", 0.8509, 0.3094, 0.3469], ["Sc", 0.7058, 0.4646, 0.5624], ["O", 0.8626, 0.6395, 0.3624], ["O", 0.5778, 0.9291, 0.424], ["O", 0.8939, 0.5571, 0.5944], ["O", 0.5487, 0.003, 0.725], ["O", 0.8283, 0.5974, 0.8857], ["O", 0.1787, 0.4644, 0.4304], ["O", 0.7008, 0.3439, 0.3449], ["Mg", 0.8702, 0.424, 0.6486], ["Sc", 0.4174, 0.8075, 0.3869], ["O", 0.1291, 0.3998, 0.253], ["O", 0.5335, 0.7541, 0.7268], ["O", 0.8291, 0.0353, 0.4167], ["Sc", 0.568, 0.0177, 0.8042], ["Mg", 0.8461, 0.8997, 0.6435], ["O", 0.8395, 0.0361, 0.6854], ["O", 0.4352, 0.0292, 0.5397], ["Mg", 0.3252, 0.1218, 0.786], ["O", 0.6618, 0.821, 0.6195], ["Mg", 0.054, 0.9032, 0.7262], ["Mg", 0.3114, 0.1311, 0.6507], ["Sc", 0.7597, 0.3883, 0.7691], ["Sc", 0.0776, 0.3744, 0.5787], ["Sc", 0.7798, 0.6562, 0.7654], ["Mg", 0.6941, 0.4965, 0.3507], ["Mg", 0.1438, 0.6666, 0.6258], ["O", 0.8956, 0.7973, 0.5989], ["Sc", 0.5206, 0.6928, 0.5613], ["Sc", 0.0233, 0.128, 0.7014], ["O", 0.0382, 0.9932, 0.6609], ["O", 0.3941, 0.0067, 0.8001], ["Mg", 0.3288, 0.8812, 0.2984], ["Mg", 0.8198, 0.6323, 0.4415], ["O", 0.9456, 0.5065, 0.7955], ["Sc", 0.1467, 0.4505, 0.3491], ["O", 0.7256, 0.2207, 0.8216], ["O", 0.4765, 0.6022, 0.2412], ["Mg", 0.5473, 0.4917, 0.2514], ["O", 0.5611, 0.173, 0.4376], ["Mg", 0.9052, 0.1164, 0.49], ["Sc", 0.2696, 0.917, 0.4097], ["Mg", 0.7119, 0.1112, 0.4306], ["O", 0.7048, 0.4855, 0.2516], ["Mg", 0.9838, 0.6736, 0.531], ["O", 0.0186, 0.0203, 0.7711], ["O", 0.4895, 0.8357, 0.3087], ["O", 0.0365, 0.8737, 0.5118], ["Sc", 0.5382, 0.1652, 0.3581], ["Mg", 0.3109, 0.4515, 0.2532], ["O", 0.4986, 0.3556, 0.5336], ["Sc", 0.6884, 0.9728, 0.3216], ["Mg", 0.103, 0.1228, 0.5553], ["Mg", 0.3868, 0.4065, 0.5743], ["O", 0.1413, 0.7813, 0.8676], ["O", 0.6943, 0.8148, 0.3455], ["O", 0.6587, 0.4751, 0.4298], ["O", 0.1972, 0.0709, 0.8473], ["O", 0.6709, 0.327, 0.6285], ["O", 0.2156, 0.0583, 0.5828], ["O", 0.5411, 0.5164, 0.7225], ["Sc", 0.6154, 0.1755, 0.6806], ["O", 0.7967, 0.6311, 0.5172], ["Mg", 0.9563, 0.2349, 0.2649], ["O", 0.5693, 0.5366, 0.3289], ["O", 0.2432, 0.0217, 0.7203], ["O", 0.5345, 0.1843, 0.2643], ["O", 0.8532, 0.3118, 0.2656], ["O", 0.165, 0.7912, 0.5656], ["O", 0.7895, 0.7525, 0.6997], ["O", 0.8592, 0.0576, 0.2894], ["O", 0.3234, 0.2816, 0.7889], ["O", 0.6587, 0.0703, 0.619], ["Sc", 0.5486, 0.7388, 0.806], ["O", 0.7292, 0.7619, 0.8156], ["O", 0.4522, 0.8139, 0.5509], ["Sc", 0.8688, 0.9576, 0.8186], ["O", 0.3239, 0.826, 0.4599], ["O", 0.5795, 0.2812, 0.7323], ["O", 0.9726, 0.7556, 0.7831], ["Mg", 0.1342, 0.1956, 0.8097], ["O", 0.9003, 0.0125, 0.5561], ["O", 0.804, 0.2672, 0.7133], ["Sc", 0.0802, 0.8872, 0.6098], ["Mg", 0.1102, 0.9565, 0.3181], ["Mg", 0.1722, 0.316, 0.4768], ["O", 0.9613, 0.1464, 0.8505], ["Mg", 0.5072, 0.9452, 0.4925], ["O", 0.3911, 0.3161, 0.6491], ["H", 0.525, 0.1174, 0.2412], ["H", 0.1037, 0.4487, 0.2315], ["H", 0.7807, 0.5588, 0.2398], ["H", 0.9101, 0.9336, 0.2784], ["H", 0.9512, 0.1477, 0.8886], ["H", 0.762, 0.5328, 0.862], ["H", 0.7406, 0.2452, 0.8587], ["H", 0.2437, 0.0992, 0.8803]]}, "definitions": "The barrier for holes is the channel's valence edge less the insulator's, and that for electrons is the insulator's conduction edge less the channel's. By our own rule, the glass's valence edge passes over one filled level for every 20 anions, which in oxides usually puts it 0.2 to 0.7 eV under the highest, and with nitrogen can put it further. Its conduction edge passes over up to as many empty levels that are spread over fewer than ten atoms.", "run_times": ["r²SCAN and HSE06 on the channel in our DFT code, 2 runs (3 to 12 atoms): 17 to 235 s each on 16 vCPUs (AMD EPYC, Intel Xeon).", "melt, quench and vibrations of the glass with PET-MAD, 6 runs (121 atoms): 1,260 to 1,463 s each on 4 vCPUs (Intel Xeon).", "r²SCAN relaxation of the glass in our DFT code, 6 runs (121 atoms): 121 to 938 s each on 16 vCPUs (AMD EPYC).", "levels of the glass in our DFT code, once with HSE06 and twice with dielectric-dependent PBE0, 6 runs (121 atoms): 305 to 726 s each on 16 vCPUs (AMD EPYC, Intel Xeon).", "melt and quench of the film with PET-MAD, 16 runs (177 atoms): 2,925 to 3,679 s each on 4 vCPUs (AMD EPYC).", "relaxation of the sheet on the film with PET-MAD and D3, 16 runs (213 atoms): 441 to 1,087 s each on 4 vCPUs (AMD EPYC, Intel Xeon).", "r²SCAN+rVV10 relaxation of the stack in our DFT code, 16 runs (213 atoms): 95 to 365 s each on 16 vCPUs (AMD EPYC, Intel Xeon)."]}